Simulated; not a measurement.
{"formula": "CsSmSiS4", "space_group": "P2_12_12_1", "property": "effective masses", "method": {"name": "r²SCAN+rVV10 without spin–orbit coupling or phonons, as the bare bands' conductivity masses, averaged over each edge's carriers at 300 K", "program": "Our DFT code and BoltzTraP2 26.3.1", "known_error": "We have no test with 4f electrons in the core, and in our tests against HSE06 with spin–orbit coupling, r²SCAN's mean masses were 8% off for the electrons of 12 semiconductors and 13% off for the holes of nine, which were mostly too light."}, "notes": ["A carrier's mass is the harmonic mean over directions.", "The distance to the next band is the least at one k-point, among the states within 0.1 eV of the edge.", "Real 4f levels, which are left out, can lie within the gap, and then take the place of a band edge.", "Values are capped at 50 mₑ. A heavier mass is only rough, and the interpolation's noise can make it far too light.", "Coordinates of k are in the reciprocal axes of the conventional cell.", "The remaining notes are on the crystal's structure and ground state.", "Sm is calculated as trivalent, with its 4f electrons held in the core, so their moment and levels are left out. Its PAW file is pslibrary's, regenerated with an added f projector that was set by agreement with VASP.", "Sm's empty 4f level may really lie below the conduction band, and narrow the gap.", "The gap in r²SCAN+rVV10 is usually too narrow, unless a real 4f level lies inside it."], "values": {"electron_mass_mₑ": 1.7, "electron_masses_by_direction_mₑ": {"along b": 0.86, "along a": 1.6, "along c": "over 50"}, "electron_density_of_states_mass_mₑ": 3.1, "effective_density_of_conduction_states_at_300_K_per_cm3": 1.4e+20, "conduction_bottom_at": "zone-boundary point k = (0.5, 0, 0.5)", "distance_to_the_next_conduction_band_eV": 0.0, "hole_mass_mₑ": 2.0, "hole_masses_by_direction_mₑ": {"along b": 0.83, "along a": 3.6, "along c": "over 50"}, "hole_density_of_states_mass_mₑ": 4.2, "effective_density_of_valence_states_at_300_K_per_cm3": 2.2e+20, "valence_top_at": "near k = (0.37, 0, 0)", "distance_to_the_next_valence_band_eV": 0.0}, "structure": {"cell": {"a": 6.378, "b": 6.708, "c": 17.629}, "sites": [["Cs", "4a", -0.0032, 0.0098, 0.0325], ["Sm", "4a", 0.2069, 0.5164, 0.728], ["Si", "4a", 0.2109, 0.0182, 0.3353], ["S", "4a", 0.0517, 0.5147, 0.0933], ["S", "4a", 0.0698, 0.7489, 0.8564], ["S", "4a", 0.1061, 0.246, 0.8482], ["S", "4a", 0.1181, 0.0651, 0.221]], "relaxed_in": "r²SCAN+rVV10", "starting_structure": "a measured one from the Crystallography Open Database"}, "ground_state": {"method": "r²SCAN+rVV10", "program": "our DFT code", "energy_above_hull_meV_per_atom": 0, "magnetic_order_without_4f_moments": "none"}, "notes_on_the_results": {"notes": ["Electrons, whose edge lies at the zone-boundary point k = (0.5, 0, 0.5): 0.86 mₑ along b, 1.63 along a and 350 along c, with a harmonic mean of 1.68. Their density-of-states mass, with all bands and valleys, is 3.14 mₑ. Two bands meet at the edge.", "Holes, whose edge lies at a point near k = (0.37, 0, 0): 0.83 mₑ along b, 3.56 along a and 62 along c, with a harmonic mean of 2.00. Their density-of-states mass, with all bands and valleys, is 4.23 mₑ. At the edge's own wavevector, the next band lies 0.02 eV lower. Among the states within 0.1 eV of the edge, that vertical distance falls to zero."]}, "run_times": {"this_property": ["Our DFT code, r²SCAN+rVV10 single point with band energies, 5 runs (28 atoms, 12 k-points): from 21 s (bands at 22 k-points) to 2.8 min (bands at 320 k-points) on 16 vCPUs (AMD EPYC), summing to 7.5 min.", "Our DFT code, r²SCAN+rVV10 single point with band energies (28 atoms, 12 k-points, bands at 1 k-point): 28 s on 4 vCPUs (AMD EPYC).", "BoltzTraP2, band interpolation and Boltzmann transport (28 atoms, 13 bands, 232 irreducible k-points): 4 s on 4 vCPUs (Intel Xeon).", "Together these used 2.0 vCPU-hours."]}}